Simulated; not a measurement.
{"formula": "MgZn2Te3", "space_group": "Cc", "property": "infrared spectrum", "method": {"name": "r²SCAN+rVV10, from the harmonic vibrations at Γ and the Born charges, with the response to a field in r²SCAN", "program": "dft", "known_error": "In our tests of r²SCAN on 200 measured infrared and Raman lines of 41 crystals, half of the frequencies were within 1.6% and nine in ten within 7%, soft ones worst, but no intensity was compared with a measurement."}, "notes": ["By symmetry, the optical modes are 16A′ + 17A″, seen in both Raman and infrared spectra.", "Only a few kinds of bond are examined in naming a mode's motion, so it may also stretch others.", "The lines are at their harmonic, transverse frequencies. Stability away from Γ wasn't calculated. Intensities are areas, averaged over directions and for a mole of the formula as it's written. A relative one has the largest as 100. Brackets give the direction of the field that is absorbed. Only the main shares of the kinetic energy are given.", "The values leave out spin–orbit coupling.", "The remaining notes are on the crystal's structure and ground state.", "The gap in r²SCAN+rVV10 is typically 20 to 30% too narrow, by our tests.", "With spin–orbit coupling a gap in r²SCAN+rVV10 is usually too narrow, so it needn't be nearer the real one than the gap without."], "structure": {"cell": {"a": 7.594, "b": 13.187, "c": 7.57, "beta": 109.24}, "sites": [["Mg", "4a", 0, 0.0854, 0], ["Zn", "4a", 0.0005, 0.2537, 0.4993], ["Zn", "4a", 0.0011, 0.417, -0.0005], ["Te", "4a", 0.3681, 0.4094, 0.1139], ["Te", "4a", 0.3702, 0.2424, 0.6284], ["Te", "4a", 0.3875, 0.082, 0.1295]], "relaxed_in": "r²SCAN+rVV10", "starting_structure": "a calculated one from the Alexandria database"}, "values": {"infrared_active_lines": 33, "strongest_line_cm-1": 258, "its_intensity_km_per_mol": 184, "total_intensity_km_per_mol": 1084, "highest_polar_longitudinal_frequency_cm-1": 276, "lines": [{"frequency_cm-1": 41, "symmetry": "A″ (∥ b)", "relative_intensity": 0, "raman_active": true, "kinetic_energy": "Te 67%, Zn 28%"}, {"frequency_cm-1": 41, "symmetry": "A′ (⊥ b)", "relative_intensity": 0, "raman_active": true, "kinetic_energy": "Te 68%, Zn 27%"}, {"frequency_cm-1": 53, "symmetry": "A″ (∥ b)", "relative_intensity": 0, "raman_active": true, "kinetic_energy": "Te 72%, Zn 19%"}, {"frequency_cm-1": 54, "symmetry": "A′ (⊥ b)", "relative_intensity": 0, "raman_active": true, "kinetic_energy": "Te 62%, Zn 35%"}, {"frequency_cm-1": 60, "symmetry": "A″ (∥ b)", "relative_intensity": 0, "raman_active": true, "kinetic_energy": "Te 59%, Zn 38%"}, {"frequency_cm-1": 63, "symmetry": "A′ (⊥ b)", "relative_intensity": 0, "raman_active": true, "kinetic_energy": "Te 68%, Zn 23%"}, {"frequency_cm-1": 75, "symmetry": "A′ (⊥ b)", "relative_intensity": 0, "raman_active": true, "kinetic_energy": "Te 61%, Zn 33%"}, {"frequency_cm-1": 75, "symmetry": "A″ (∥ b)", "relative_intensity": 0, "raman_active": true, "kinetic_energy": "Te 62%, Zn 32%"}, {"frequency_cm-1": 79, "symmetry": "A′ (⊥ b)", "relative_intensity": 0, "raman_active": true, "kinetic_energy": "Te 61%, Zn 32%"}, {"frequency_cm-1": 80, "symmetry": "A″ (∥ b)", "relative_intensity": 0, "raman_active": true, "kinetic_energy": "Te 59%, Zn 35%"}, {"frequency_cm-1": 119, "symmetry": "A″ (∥ b)", "relative_intensity": 0, "raman_active": true, "kinetic_energy": "Te 95%"}, {"frequency_cm-1": 121, "symmetry": "A′ (⊥ b)", "relative_intensity": 0, "raman_active": true, "kinetic_energy": "Te 95%"}, {"frequency_cm-1": 128, "symmetry": "A″ (∥ b)", "relative_intensity": 0, "raman_active": true, "kinetic_energy": "Te 91%"}, {"frequency_cm-1": 129, "symmetry": "A′ (⊥ b)", "relative_intensity": 0, "raman_active": true, "kinetic_energy": "Te 92%"}, {"frequency_cm-1": 132, "symmetry": "A″ (∥ b)", "relative_intensity": 0, "raman_active": true, "kinetic_energy": "Te 87%"}, {"frequency_cm-1": 165, "symmetry": "A″ (∥ b)", "relative_intensity": 8, "raman_active": true, "kinetic_energy": "Zn 75%, Te 25%", "motion": "stretches Zn–Te"}, {"frequency_cm-1": 167, "symmetry": "A′ (⊥ b)", "relative_intensity": 7, "raman_active": true, "kinetic_energy": "Zn 72%, Te 27%", "motion": "stretches Zn–Te"}, {"frequency_cm-1": 168, "symmetry": "A″ (∥ b)", "relative_intensity": 0, "raman_active": true, "kinetic_energy": "Zn 75%, Te 25%", "motion": "stretches Zn–Te"}, {"frequency_cm-1": 169, "symmetry": "A′ (⊥ b)", "relative_intensity": 27, "raman_active": true, "kinetic_energy": "Zn 60%, Te 40%", "motion": "stretches Zn–Te"}, {"frequency_cm-1": 171, "symmetry": "A″ (∥ b)", "relative_intensity": 15, "raman_active": true, "kinetic_energy": "Zn 62%, Te 38%", "motion": "stretches Zn–Te"}, {"frequency_cm-1": 172, "symmetry": "A′ (⊥ b)", "relative_intensity": 55, "raman_active": true, "kinetic_energy": "Zn 78%, Te 22%", "motion": "stretches Zn–Te"}, {"frequency_cm-1": 173, "symmetry": "A″ (∥ b)", "relative_intensity": 0, "raman_active": true, "kinetic_energy": "Zn 66%, Te 34%", "motion": "stretches Zn–Te"}, {"frequency_cm-1": 174, "symmetry": "A′ (⊥ b)", "relative_intensity": 28, "raman_active": true, "kinetic_energy": "Zn 61%, Te 39%", "motion": "stretches Zn–Te"}, {"frequency_cm-1": 176, "symmetry": "A″ (∥ b)", "relative_intensity": 48, "raman_active": true, "kinetic_energy": "Zn 63%, Te 37%", "motion": "stretches Zn–Te"}, {"frequency_cm-1": 177, "symmetry": "A′ (⊥ b)", "relative_intensity": 64, "raman_active": true, "kinetic_energy": "Zn 60%, Te 40%", "motion": "stretches Zn–Te"}, {"frequency_cm-1": 180, "symmetry": "A′ (⊥ b)", "relative_intensity": 11, "raman_active": true, "kinetic_energy": "Zn 59%, Te 41%", "motion": "stretches Zn–Te"}, {"frequency_cm-1": 180, "symmetry": "A″ (∥ b)", "relative_intensity": 22, "raman_active": true, "kinetic_energy": "Zn 57%, Te 43%", "motion": "stretches Zn–Te"}, {"frequency_cm-1": 250, "symmetry": "A′ (⊥ b)", "relative_intensity": 68, "raman_active": true, "kinetic_energy": "Mg 84%, Te 16%", "motion": "stretches Mg–Te"}, {"frequency_cm-1": 253, "symmetry": "A″ (∥ b)", "relative_intensity": 19, "raman_active": true, "kinetic_energy": "Mg 87%", "motion": "stretches Mg–Te"}, {"frequency_cm-1": 256, "symmetry": "A′ (⊥ b)", "relative_intensity": 26, "raman_active": true, "kinetic_energy": "Mg 87%", "motion": "stretches Mg–Te"}, {"frequency_cm-1": 258, "symmetry": "A″ (∥ b)", "relative_intensity": 80, "raman_active": true, "kinetic_energy": "Mg 87%", "motion": "stretches Mg–Te"}, {"frequency_cm-1": 258, "symmetry": "A′ (⊥ b)", "relative_intensity": 100, "raman_active": true, "kinetic_energy": "Mg 89%", "motion": "stretches Mg–Te"}, {"frequency_cm-1": 267, "symmetry": "A″ (∥ b)", "relative_intensity": 6, "raman_active": true, "kinetic_energy": "Mg 91%", "motion": "stretches Mg–Te"}]}, "ground_state": {"method": "r²SCAN+rVV10", "program": "dft", "energy_above_hull_meV_per_atom": 15, "magnetic_order": "none"}, "notes_on_the_results": {"notes": ["The Born charges, as means over directions and each element's atoms, are 1.92 for Mg, 2.02 for Zn and −1.99 for Te."]}, "run_times": {"this_property": ["r²SCAN+rVV10 finite-difference Γ-point phonons with their ground state (12 atoms, 36 k-points): 3.3 min on 16 vCPUs (AMD EPYC).", "r²SCAN DFPT permittivity and Born charges with their ground state (12 atoms, 36 k-points, 108-point k-mesh for the density and further k-points of its own for the field's response): 10 min on 4 vCPUs (Intel Xeon 6975P-C).", "Together these used 93 vCPU-minutes."]}}